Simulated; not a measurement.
{"series": "H between the atoms in ordered SiGe, at each charge, as a scatterer of heat", "what_changes": "the charge", "about": "These values are gathered from the members' own records, and the series may have further members that aren't given here. A pair of members is compared in the methods that have both. The methods disagree on it if two put it in opposite orders, each by more than any stated margin, and it's otherwise too close to tell if one is within that margin. Signs are counted likewise. A percentage is null where the mean size is within the margin. Agreement between methods doesn't show that they're right.", "quantities": [{"quantity": "the thermal resistivity that 1e20 defects per cm³ add at 300 K, in m K/kW", "methods_and_checks": ["Each value is from VASP's force constants in that method, our T-matrix for one defect, and phono3py's Boltzmann equation, with our own sum over the three lowest branches. HSE06 and PBEsol take part of their force constants from r²SCAN, so the three aren't independent. Scattering by free carriers is left out, and for dopants that give them the measured added resistivity is typically four times r²SCAN's. For other impurities r²SCAN's is typically off by a factor of 1.6, either way. Both missed our pass mark of 1.5. Defects nearly always lower the conductivity, so the tally of signs says little here."], "members": [{"member": "a charge of +1", "note": "It's rough in every method, for a reason that its own record gives.", "r²SCAN": 3.52, "HSE06": 4.08, "PBEsol": 5.88}, {"member": "a charge of −1", "r²SCAN": 4.32, "HSE06": 4.13, "PBEsol": 5.23}], "agreement": {"all methods": {"on_each_member's_sign": {"agree": 2, "disagree": 0}, "on_each_pair's_order": {"agree": 0, "disagree": 1}}, "HSE06 against r²SCAN": {"on_each_member's_sign": {"agree": 2, "disagree": 0}, "on_each_pair's_order": {"agree": 1, "disagree": 0}, "mean_difference": 0.185, "mean_absolute_difference_as_percent_of_the_mean_size": 9.6, "mean_absolute_difference_in_changes_between_members_as_percent_of_their_mean_size": 93.8}, "PBEsol against r²SCAN": {"on_each_member's_sign": {"agree": 2, "disagree": 0}, "on_each_pair's_order": {"agree": 0, "disagree": 1}, "mean_difference": 1.64, "mean_absolute_difference_as_percent_of_the_mean_size": 41.7, "mean_absolute_difference_in_changes_between_members_as_percent_of_their_mean_size": 181.2}}}, {"quantity": "the fall in the conductivity, as a mean over directions, at 300 K with 1e20 defects per cm³, in per cent", "methods_and_checks": ["Each value is from VASP's force constants in that method, our T-matrix for one defect, and phono3py's Boltzmann equation, with our own sum over the three lowest branches. HSE06 and PBEsol take part of their force constants from r²SCAN, so the three aren't independent. Scattering by free carriers is left out, and for dopants that give them the measured added resistivity is typically four times r²SCAN's. For other impurities r²SCAN's is typically off by a factor of 1.6, either way. Both missed our pass mark of 1.5. Defects nearly always lower the conductivity, so the tally of signs says little here."], "members": [{"member": "a charge of +1", "note": "It's rough in every method, for a reason that its own record gives.", "r²SCAN": 31.0, "HSE06": 35.3, "PBEsol": 38.7}, {"member": "a charge of −1", "r²SCAN": 35.6, "HSE06": 35.5, "PBEsol": 36.0}], "agreement": {"margin": 1.0, "all methods": {"on_each_member's_sign": {"agree": 2, "disagree": 0}, "on_each_pair's_order": {"agree": 0, "disagree": 1}}, "HSE06 against r²SCAN": {"on_each_member's_sign": {"agree": 2, "disagree": 0}, "on_each_pair's_order": {"agree": 0, "disagree": 0, "too_close_to_tell": 1}, "mean_difference": 2.1, "mean_absolute_difference_as_percent_of_the_mean_size": 6.6, "mean_absolute_difference_in_changes_between_members_as_percent_of_their_mean_size": 95.7}, "PBEsol against r²SCAN": {"on_each_member's_sign": {"agree": 2, "disagree": 0}, "on_each_pair's_order": {"agree": 0, "disagree": 1}, "mean_difference": 4.05, "mean_absolute_difference_as_percent_of_the_mean_size": 12.2, "mean_absolute_difference_in_changes_between_members_as_percent_of_their_mean_size": 158.7}}}]}